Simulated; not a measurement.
{"formula": "WMn2B4", "space_group": "Immm", "property": "surface energy and work function", "of": {"face": "(0 1 1)", "termination": "half a plane of W, with Mn at 0.56 Å beneath it as cut"}, "method": {"name": "r²SCAN on a slab", "program": "dft", "known_error": "In our r²SCAN tests on four faces of Fe and Ni, work functions were 0.25 to 1.0 eV too low, and Fe's mean surface energy matched measurement; other magnets' are untested."}, "notes": ["The slab was started in the crystal's magnetic order, and no other was tried at the face.", "The surface stress is rough: in our test on one face of a metal, it went from 0.8 to 1.9 N/m with the mesh and the thickness.", "The moments are sizes, for each element's outermost atoms, however deep those lie. Each is within a sphere whose radius is about 0.4 of its atom's shortest bond, so a change in that bond at the face changes the value by that alone.", "The cut leaves half of one plane on each side, and a face that ends in a whole plane can have very different values.", "The cut breaks 30.2 Mn–B (2.14 to 2.22 Å), 30.2 W–B (2.34 to 2.43 Å), 10.1 Mn–Mn (2.70 Å), 10.1 W–Mn (2.83 Å) and 5.0 W–W (3.09 Å) bonds per nm², for the two new faces together.", "The slab is bare and stoichiometric. A learned potential (PET-OMat) chose its cut and starting positions, from which r²SCAN relaxed it. A reconstruction may have been missed, and no other thickness was tried.", "The values leave out spin–orbit coupling.", "The remaining notes are on the crystal's structure and ground state.", "r²SCAN can give a metal moments that are too large, or that the real one lacks, and can choose the wrong order."], "values": {"surface_energy_J_per_m2": 2.86, "work_function_eV": 4.29, "tensile_surface_stress_averaged_over_directions_N_per_m": 1.0, "outer_atoms_move_out_from_slab_middle_A": {"W": -0.23}, "moment_within_spheres_of_topmost_atoms_μB": {"Mn": 3.37}, "their_moment_within_spheres_in_the_crystal_μB": {"Mn": 2.16}}, "structure": {"cell": {"a": 3.008, "b": 3.087, "c": 12.868}, "sites": [["W", "2a", 0, 0, 0], ["Mn", "4j", 0.5, 0, 0.1866], ["B", "4i", 0, 0, 0.4287], ["B", "4j", 0.5, 0, 0.3539]], "relaxed_in": "r²SCAN", "starting_structure": "a calculated one from the Materials Project", "slab": {"atoms": 56, "thickness_A": 12.0, "surface_cell": {"a": 3.01, "b": 13.23, "gamma": 90.0}}}, "ground_state": {"method": "r²SCAN", "program": "dft", "energy_above_hull_meV_per_atom": 37, "magnetic_order": "ferromagnetic"}, "notes_on_the_results": {"notes": ["Another cut of this face gives 2.78 J/m²."]}, "run_times": {"this_property": ["The learned potential PET-OMat, first guess at the structure, which DFT may not use (7 atoms): 8 s on 4 vCPUs (AMD EPYC).", "The learned potential PET-OMat, screening and relaxations of candidate slabs, 3 runs (at most 96 atoms): from 33 s (1 face) to 2.3 min (14 faces) on 16 vCPUs, summing to 3.8 min.", "r²SCAN relaxation in a fixed cell (35 atoms, 54 k-points, spin-polarised, cell with vacuum, 6 steps): 6 s on one H100 GPU.", "r²SCAN relaxation in a fixed cell, 3 runs (spin-polarised, cell with vacuum): from 20 s (14 atoms, 144 k-points, 6 steps) to 2.1 min (56 atoms, 36 k-points, 6 steps) on 16 vCPUs (AMD EPYC), summing to 3.5 min.", "r²SCAN single point (35 atoms, 104 k-points, spin-polarised, cell with vacuum): 5 s on one H100 GPU.", "r²SCAN single point (7 atoms, 3,328 k-points, spin-polarised): 1.7 min on 4 vCPUs (Intel Xeon 6975P-C).", "r²SCAN single point, 6 runs (spin-polarised): from 23 s (14 atoms, 324 k-points, cell with vacuum) to 2.6 min (56 atoms, 90 k-points, cell with vacuum) on 16 vCPUs (AMD EPYC), summing to 6.1 min.", "Together these used 3.7 vCPU-hours and 11 s of an H100.", "These runs were for 4 cuts of its faces together."]}}